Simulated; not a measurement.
{"formula": "BiSe", "space_group": "P-3m1", "property": "core-level shift in X-ray photoemission", "of": {"line": "Se 3d", "reference": "2H-NbSe₂, in space group 194"}, "method": {"name": "r²SCAN without spin–orbit coupling, with a core electron lifted to the Fermi level on one atom in a supercell of 108 atoms, and the valence electrons relaxed (ΔSCF). Our own script subtracts the reference crystal's result", "program": "VASP 6.6.1", "known_error": "In our tests on 43 lines of metals it missed the measured shifts by 0.3 eV on average, and Pd's and Pt's in intermetallics were about 0.6 too high."}, "notes": ["The sites of Se are numbered as the structure lists them, and a value without a site is the mean over its atoms.", "A positive shift is a higher binding energy than the reference's. The initial-state part is from the level's depth in the ground state, and the screening part is positive where the hole is screened less well than in the reference. Satellites, vibrations and surfaces are left out.", "The level's depth is from the crystal's own cell, and the screening part from two runs of the supercell with the same settings, with the hole and without. There the hole's atom is a species of its own, and the others may have softer PAW files.", "The reference was calculated at its measured structure."], "caution": "The crystal's structure or ground state is in some doubt; see the notes after the results.", "structure": {"cell": {"a": 4.211, "c": 23.486}, "sites": [["Bi", "2c", 0, 0, 0.1227], ["Bi", "2d", "1/3", "2/3", 0.2838], ["Bi", "2d", "1/3", "2/3", 0.5375], ["Se", "2c", 0, 0, 0.3495], ["Se", "2d", "1/3", "2/3", 0.0585], ["Se", "2d", "1/3", "2/3", 0.7958]], "relaxed_in": "r²SCAN+rVV10", "starting_structure": "a calculated one from the Materials Project"}, "values": {"binding_energy_from_the_fermi_level_eV": 54.0, "binding_energy_shift_eV": 0.9, "initial_state_part_eV": 0.92, "screening_part_eV": -0.02, "binding_energy_from_the_fermi_level_by_site_eV": {"Se1": 54.04, "Se2": 53.98, "Se3": 53.96}, "binding_energy_shift_by_site_eV": {"Se1": 0.94, "Se2": 0.88, "Se3": 0.86}, "initial_state_part_by_site_eV": {"Se1": 0.98, "Se2": 0.94, "Se3": 0.84}, "screening_part_by_site_eV": {"Se1": -0.04, "Se2": -0.06, "Se3": 0.03}, "counted_from": "the Fermi level", "reference_counted_from": "the Fermi level"}, "ground_state": {"method": "r²SCAN+rVV10", "program": "our DFT code", "energy_above_hull_meV_per_atom": 5, "magnetic_order": "none"}, "notes_on_the_results": {"notes": ["The remaining notes are on the crystal's structure and ground state.", "Learned potentials relaxed some other structures of this formula and put them higher, and DFT didn't calculate them, so one may still be lower.", "The ground state's bands, in r²SCAN+rVV10, touch or overlap only slightly, and that functional can close a real gap."]}, "run_times": {"this_property": ["VASP, r²SCAN ground state with its core levels, 2 runs: 56 s (6 atoms, 784 k-points) and 3.6 min (12 atoms, 288 k-points) on 16 vCPUs (AMD EPYC).", "VASP, r²SCAN ΔSCF core-level binding energy from a ground state and a core-hole run, 4 runs: from 11 min (54 atoms, 3×3×3 k-mesh) to 37 min (108 atoms, 9 k-points) on 16 vCPUs (AMD EPYC), summing to 85 min.", "Together these used 24 vCPU-hours.", "Its runs, timed or not, include those on its reference."]}}